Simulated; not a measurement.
{"formula": "KLiMoO4·H2O", "space_group": "Pbca", "property": "band gap", "method": {"name": "HSE06, without phonons or spin–orbit coupling, but for the values that name the coupling", "program": "dft"}, "notes": ["HSE06's band edges were sought on its k-mesh, at points where the ground state's bands lie at or near their edges, and where its own levels pointed to a narrower gap. So a place that symmetry doesn't fix is usually taken from those bands, and is only rough.", "Coordinates of k are in the reciprocal axes of the conventional cell."], "structure": {"cell": {"a": 7.675, "b": 12.818, "c": 10.601}, "sites": [["K", "8c", 0.1874, 0.133, 0.1969], ["Li", "8c", 0.0127, 0.1766, 0.9314], ["Mo", "8c", 0.0632, 0.6243, 0.8696], ["O", "8c", 0.0327, 0.005, 0.6681], ["O", "8c", 0.0659, 0.1944, 0.5192], ["O", "8c", 0.0809, 0.7027, 0.7324], ["O", "8c", 0.139, 0.6048, 0.447], ["O", "8c", 0.226, 0.1011, 0.9337], ["H", "8c", 0.1611, 0.5293, 0.4436], ["H", "8c", 0.2521, 0.6352, 0.4729]], "relaxed_in": "r²SCAN", "starting_structure": "a measured one from the Crystallography Open Database"}, "values": {"band_gap_eV": 6.08, "gap_type": "indirect, but nearly direct", "valence_top_at": "Γ", "conduction_bottom_at": "zone-boundary point k = (0.5, 0, 0)", "least_direct_gap_eV": 6.1, "least_direct_gap_at": "near k = (0.3, 0, 0)", "band_gap_with_spin_orbit_eV": 6.08}, "ground_state": {"method": "r²SCAN", "program": "dft", "energy_above_hull_meV_per_atom": 0, "band_gap_eV": 4.96, "magnetic_order": "none"}, "notes_on_the_results": {"notes": ["Spin–orbit coupling doesn't change the gap in r²SCAN on this structure, and so is taken not to change HSE06's."], "on_the_method": {"known_error": "In our tests on 35 oxides of early transition metals to which it gave over 4 eV, HSE06's gap was always wider than the measured one, mostly an edge of absorption, by 1.0 eV on average."}}, "run_times": {"this_property": ["HSE06 single point with band energies (80 atoms, 4 k-points, bands at 8 k-points): 53 s on 32 vCPUs (Intel Xeon).", "r²SCAN+SOC single point with band energies (80 atoms, 12 k-points, with a search for the band edges over many further k-points): 62 s on 16 vCPUs (AMD EPYC).", "Together these used 45 vCPU-minutes.", "Of these, the runs added for a study of the band edges with spin–orbit coupling (methods run: r²SCAN+SOC) used 17 vCPU-minutes.", "A calculation may also rest on runs that weren't added for it."]}}